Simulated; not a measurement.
{"formula": "Sr2AlNbO6", "space_group": "Fm-3m", "property": "elastic stiffness", "method": {"name": "r²SCAN, from the stresses under strains of about 1% with the atoms relaxed, at 0 K", "program": "dft", "known_error": "In our tests of r²SCAN on semiconductors and insulators without moments, the bulk modulus was typically 6% from the measured one (167 crystals), and the shear modulus 4%, mostly too high (57)."}, "notes": ["The constants are the independent ones, in Voigt's notation.", "The first three moduli are a polycrystal's, as Hill's means of Reuss's and Voigt's bounds, and they give the sound speeds and the Debye temperature. The hydrostatic bulk modulus is a single crystal's, in the limit of zero pressure. The minimum conductivity is Cahill's estimate of what vibrations alone would carry in the same solid fully disordered, at high temperature, and isn't the crystal's.", "An elastically stable crystal can still have unstable vibrations.", "The remaining notes are on the crystal's structure and ground state.", "In a wide-gap oxide of Ti, V, Nb, Ta, Mo or W, the gap in r²SCAN is typically 0 to 15% below the measured edge of absorption, by our tests."], "values": {"bulk_modulus_GPa": 184, "shear_modulus_GPa": 115, "young_modulus_GPa": 286, "poisson_ratio": 0.24, "elastically_stable": true, "elastic_constants_GPa": {"C11": 315, "C12": 119, "C44": 128}, "density_g_per_cm3": 5.5, "hydrostatic_bulk_modulus_GPa": 184, "bulk_modulus_bounds_GPa": [184, 184], "shear_modulus_bounds_GPa": [114, 116], "universal_anisotropy_index": 0.09, "bulk_over_shear_modulus": 1.6, "young_moduli_along_x_y_z_GPa": [250, 250, 250], "linear_compressibilities_along_x_y_z_per_TPa": [1.81, 1.81, 1.81], "longitudinal_sound_speed_km_per_s": 7.84, "transverse_sound_speed_km_per_s": 4.57, "mean_sound_speed_km_per_s": 5.07, "debye_temperature_K": 663, "minimum_lattice_thermal_conductivity_W_per_m_K": 1.8}, "structure": {"cell": {"a": 7.787}, "sites": [["Sr", "8c", 0.25, 0.25, 0.25], ["Al", "4a", 0, 0, 0], ["Nb", "4b", 0.5, 0.5, 0.5], ["O", "24e", 0.2455, 0, 0]], "relaxed_in": "r²SCAN", "starting_structure": "a calculated one from the Alexandria database"}, "ground_state": {"method": "r²SCAN", "program": "dft", "energy_above_hull_meV_per_atom": 0, "magnetic_order": "none"}, "notes_on_the_results": {"notes": ["The remaining notes are on the crystal's structure and ground state.", "The crystal's relaxation began in space group I4/m with 10 atoms in the primitive cell, and ended within 0.03 Å of the higher symmetry of space group Fm-3m."]}, "run_times": {"this_property": ["r²SCAN relaxation in a fixed cell for the elastic constants, 4 runs (10 atoms, 144 k-points): from 8 s (3 steps) to 22 s (9 steps) on 16 vCPUs (AMD EPYC), summing to 54 s.", "r²SCAN relaxation in a fixed cell for the elastic constants (10 atoms, 144 k-points, 1 step): 12 s on 4 vCPUs (AMD EPYC).", "Together these used 15 vCPU-minutes."]}}